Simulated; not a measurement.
{"formula": "PdPtZn", "space_group": "Pm", "property": "surface energy and work function", "of": {"face": "(0 0 1)", "terminations": ["Zn, with Pt at 0.21 Å beneath it as cut", "PdPt, with Zn at 2.13 Å and Pd at 2.33 Å beneath it as cut"]}, "method": {"name": "r²SCAN on a slab", "program": "dft", "known_error": "In our r²SCAN tests, work functions were 0.2 eV too low on average and up to 0.7 (37 faces of 16 crystals), and five elements' mean surface energies within 21% of measurement; compounds' are untested."}, "notes": ["The surface stress is rough: in our test on one face of a metal, it went from 0.8 to 1.9 N/m with the mesh and the thickness.", "The cut breaks 15.4 Pd–Zn (2.66 Å), 15.4 Pt–Pt (2.82 Å), 7.7 Pd–Pt (2.85 Å) and 7.7 Pt–Zn (2.68 Å) bonds per nm², for the two new faces together.", "The slab's two sides differ, so its energy and stress are their means, and any pair of numbers is in the order of the terminations.", "The slab is bare and stoichiometric. A learned potential (PET-OMat) chose its cut and starting positions, from which r²SCAN relaxed it, with its middle held. A reconstruction may have been missed, and no other thickness was tried.", "The values leave out spin–orbit coupling."], "structure": {"cell": {"a": 4.604, "b": 2.826, "c": 6.703, "beta": 97.36}, "sites": [["Pd", "1a", 0, 0, 0], ["Pd", "1a", 0.2793, 0, 0.6509], ["Pt", "1a", 0.5608, 0, 0.2964], ["Pt", "1b", 0.7794, 0.5, 0.6487], ["Zn", "1b", 0.0704, 0.5, 0.3274], ["Zn", "1b", 0.4922, 0.5, 0.9698]], "relaxed_in": "r²SCAN", "starting_structure": "a calculated one from the Alexandria database", "slab": {"atoms": 12, "thickness_A": 13.3, "surface_cell": {"a": 2.83, "b": 4.6, "gamma": 90.0}}}, "values": {"mean_surface_energy_J_per_m2": 1.41, "work_function_eV": [4.84, 5.37], "mean_tensile_surface_stress_averaged_over_directions_N_per_m": 3.0, "outer_atoms_move_out_from_slab_middle_A": [{"Zn": 0.02}, {"Pd": 0.0, "Pt": -0.07}]}, "ground_state": {"method": "r²SCAN", "program": "dft", "energy_above_hull_meV_per_atom": 8, "magnetic_order": "none"}, "run_times": {"this_property": ["The learned potential PET-OMat, first guess at the structure, which DFT may not use (6 atoms): 10 s on 4 vCPUs (AMD EPYC).", "The learned potential PET-OMat, screening and relaxations of candidate slabs, 3 runs (at most 112 atoms): from 35 s (1 face) to 3.5 min (13 faces) on 16 vCPUs (AMD EPYC), summing to 5.1 min.", "r²SCAN relaxation in a fixed cell, 5 runs (cell with vacuum): from 19 s (12 atoms, 104 k-points, 4 steps) to 96 s (36 atoms, 39 k-points, 5 steps) on 16 vCPUs, summing to 4.3 min.", "r²SCAN single point, 9 runs: from 15 s (6 atoms, 2,400 k-points) to 78 s (36 atoms, 100 k-points, cell with vacuum) on 16 vCPUs, summing to 5.4 min.", "Together these used 3.9 vCPU-hours.", "These runs were for 5 cuts of its faces together."]}}